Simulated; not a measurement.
{"formula": "RbSr2SbO5", "space_group": "Immm", "property": "electric field gradients and quadrupole couplings", "method": {"name": "r²SCAN", "program": "dft", "known_error": "In our tests on 74 crystals, 83 quadrupole couplings of various elements lay typically 10% from the measured ones, and within 25% four times in five, though small ones can be far off."}, "notes": ["The gradients are for atoms at rest. Vzz is the tensor's principal value of largest size. A coupling is the size of eQVzz/h, for the isotope's tabulated quadrupole moment Q (Stone, IAEA, INDC(NDS)-0833, 2021). A site's number counts its element's sites in the structure's order.", "Spin–orbit coupling is left out, which can move the gradients at and beside Sb. In our tests it moved some heavy elements' by next to nothing, and Bi's in Bi₂Se₃ by over half.", "The remaining notes are on the crystal's structure and ground state.", "The gap in r²SCAN is typically 20 to 30% too narrow, by our tests."], "values": {"sites": {"Rb": {"Vzz_1e21_V_per_m2": 9.47, "asymmetry": 0.16, "isotope": "87Rb", "quadrupole_coupling_size_MHz": 30.6, "highest_NQR_line_MHz": 15.4}, "Sr": {"Vzz_1e21_V_per_m2": 5.09, "asymmetry": 0.41, "isotope": "87Sr", "quadrupole_coupling_size_MHz": 37.5, "highest_NQR_line_MHz": 6.17}, "Sb": {"Vzz_1e21_V_per_m2": 16.5, "asymmetry": 0.36, "Vzz_axis": "along a (towards a neighbouring O)", "isotope": "121Sb", "quadrupole_coupling_size_MHz": 217, "highest_NQR_line_MHz": 63.5}, "O1": {"Vzz_1e21_V_per_m2": 12.1, "asymmetry": 0.1, "isotope": "17O", "quadrupole_coupling_size_MHz": 7.51, "highest_NQR_line_MHz": 2.25}, "O2": {"Vzz_1e21_V_per_m2": 8.45, "asymmetry": 0.17, "isotope": "17O", "quadrupole_coupling_size_MHz": 5.23, "highest_NQR_line_MHz": 1.56}}}, "structure": {"cell": {"a": 4.056, "b": 6.274, "c": 11.362}, "sites": [["Rb", "2a", 0, 0, 0], ["Sr", "4j", 0.5, 0, 0.2752], ["Sb", "2c", 0.5, 0.5, 0], ["O", "2d", 0.5, 0, 0.5], ["O", "8l", 0, 0.214, 0.3703]], "relaxed_in": "r²SCAN", "starting_structure": "a guess, made by putting other elements into another crystal's structure, and relaxing or resizing it with learned potentials"}, "ground_state": {"method": "r²SCAN", "program": "dft", "energy_above_hull_meV_per_atom": 0, "magnetic_order": "none"}, "notes_on_the_results": {"notes": ["By Löwdin's projections, Sb's p orbital along the axis of Vzz holds 0.58 electrons, and the two across it 0.61 each on average. These counts move charge from anions to cations, so they compare only between sites with like neighbours, and to about 0.03 electron. In our tests an imbalance of under 0.2 electron followed the gradient poorly."]}, "run_times": {"this_property": ["r²SCAN single point with electric field gradients (9 atoms, 300 k-points): 6 s on 4 vCPUs (AMD EPYC).", "r²SCAN single point (9 atoms, 300 k-points): 10 s on 4 vCPUs (AMD EPYC).", "Together these used 64 vCPU-seconds."]}}